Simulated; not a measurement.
{"formula": "SrYSi4N7", "space_group": "P6_3mc", "property": "Seebeck coefficient against doping and temperature", "of": {"carriers": "holes"}, "method": {"name": "Boltzmann equation at a constant relaxation time, on HSE06's bands with spin–orbit coupling, as our own script fitted them to its levels and r²SCAN's", "program": "The DFT code and BoltzTraP2 26.3.1", "known_error": "In our only tests with gaps over 1 eV in r²SCAN, on three oxides and TiCoSb, whose gaps reach 2.2 eV, it fell short of all 14 measured coefficients, typically by a third. Our checks add no k-points between the lines that a note describes, so a value can occasionally be off by several times what they show, above all where many bands cross near an edge, as in a supercell."}, "notes": ["Each mass is that of one parabolic band with as many holes and the same conductivity or Seebeck coefficient.", "The values without an axis are for grains of all orientations side by side.", "While one sign of carrier conducts, the coefficient depends on how the relaxation time changes with energy, and not on its length. The second set of values has scattering in proportion to the density of states, which in doped crystals missed measurements by more, nearly always falling short, and sometimes had the wrong sign.", "The highest power factor is sought among the dopings of 10¹⁷ to 10²¹ per cm³ that give the coefficient the carriers' own sign, and leave the Fermi level within 0.5 eV of the gap.", "Doping only moves the Fermi level in the static crystal's bands, which is crude at 10²¹ per cm³. Phonon drag and polarons are left out, and whether the crystal can be so doped or so heated isn't calculated.", "The remaining notes are on the crystal's structure and ground state.", "The gap in r²SCAN is typically 20 to 30% too narrow, by our tests."], "structure": {"cell": {"a": 6.017, "c": 9.812}, "sites": [["Sr", "2b", "1/3", "2/3", 0], ["Y", "2b", "1/3", "2/3", 0.3696], ["Si", "2a", 0, 0, 0.4463], ["Si", "6c", 0.1738, 0.8262, 0.6791], ["N", "2a", 0, 0, 0.2556], ["N", "6c", 0.1527, 0.8473, 0.5065], ["N", "6c", 0.4882, 0.5118, 0.7309]], "relaxed_in": "r²SCAN", "starting_structure": "a calculated one from the Materials Project"}, "values": {"net_doping_per_cm3": [1e+18, 1e+19, 1e+20, 1e+21], "seebeck_coefficient_microvolt_per_K": {"300 K": [684, 486, 290, null], "600 K": [745, 546, 348, 150], "900 K": [773, 575, 376, 177]}, "seebeck_coefficient_with_scattering_by_density_of_states_microvolt_per_K": {"300 K": [648, 450, 258, null], "600 K": [737, 538, 341, 152], "900 K": [773, 575, 376, 180]}, "seebeck_coefficient_by_axis_microvolt_per_K": {"a": {"300 K": [649, 451, 254, 74], "600 K": [716, 518, 320, 129], "900 K": [764, 565, 368, 179]}, "c": {"300 K": [694, 496, 299, null], "600 K": [751, 552, 354, 154], "900 K": [775, 577, 378, 176]}}, "conductivity_over_relaxation_time_1e18_per_ohm_m_s": {"300 K": [0.016, 0.16, 1.5, 14], "600 K": [0.013, 0.13, 1.3, 12], "900 K": [0.012, 0.12, 1.2, 11]}, "conductivity_over_relaxation_time_by_axis_1e18_per_ohm_m_s": {"a": {"300 K": [0.0053, 0.052, 0.5, 3.3], "600 K": [0.0035, 0.034, 0.34, 2.7], "900 K": [0.0028, 0.028, 0.28, 2.4]}, "c": {"300 K": [0.036, 0.36, 3.6, 34], "600 K": [0.033, 0.33, 3.3, 32], "900 K": [0.03, 0.3, 3.0, 29]}}, "fermi_level_below_the_valence_band_top_eV": {"300 K": [-0.14, -0.08, -0.02, 0.06], "600 K": [-0.34, -0.22, -0.1, 0.05], "900 K": [-0.55, -0.37, -0.19, 0.01]}, "conductivity_mass_in_electron_masses": {"300 K": [1.8, 1.8, 1.8, 2.1], "600 K": [2.1, 2.1, 2.1, 2.3], "900 K": [2.4, 2.4, 2.4, 2.5]}, "seebeck_mass_in_electron_masses": {"300 K": [4.4, 4.4, 4.3, null], "600 K": [3.5, 3.5, 3.5, 3.1], "900 K": [2.9, 2.9, 2.9, 2.6]}, "highest_power_factor_over_relaxation_time_1e10_W_per_m_K2_s": {"300 K": null, "600 K": 29, "900 K": 35}, "doping_at_that_power_factor_per_cm3": {"300 K": null, "600 K": 7e+20, "900 K": 9e+20}, "seebeck_coefficient_at_that_power_factor_microvolt_per_K": {"300 K": null, "600 K": 183, "900 K": 187}, "gap_of_these_bands_eV": 4.16}, "ground_state": {"method": "r²SCAN", "program": "dft", "energy_above_hull_meV_per_atom": 0, "magnetic_order": "none"}, "notes_on_the_results": {"notes": ["The bands are r²SCAN's, corrected by a fit to HSE06's own levels at 36 k-points. Near the edges the fit misses a point that is left out of it by about 1 meV, on average.", "The bands have a gap of 4.16 eV, against a gap of 3.44 eV in r²SCAN with spin–orbit coupling.", "Within 0.3 eV of their top, the valence bands have maxima at M (3 valleys), at Γ (one valley, 0.15 eV lower) and at a point near k = (0.1, 0, 0) (one valley, 0.26 eV lower). Here k is in the reciprocal axes of the conventional cell. Valleys with a barrier of under 15 meV between them count as one. Where two bands cross, the interpolation can make the crossing look like a valley.", "The sums count the calculated bands' states within 1.2 eV of the band edges, with BoltzTraP2's limit on the Fermi function's argument (fd._FD_XMAX) set to 60. For the second set, our script finds the mean squared velocity at each energy in bins of 0.005 meV, on up to eight randomly shifted k-meshes.", "BoltzTraP2 interpolated the bands from 171 k-points that symmetry leaves distinct, and misses further points near the edges by about 1 meV. The crystal's lattice planes lie up to 9.8 Å apart, so each k-point near a band edge was put on a line of 16 across the zone, at right angles to those planes. As a check, the sums were repeated with lines of half as many, and with a Fourier series that is smoother from one line to the next, each time with other random shifts. That changes the given tables of Seebeck coefficients and conductivities by 5% or less, with a coefficient's size taken as at least 86 μV/K and at most 500. Any that it changes by over 5%, or doesn't give, is null, as is an axis's coefficient wherever its conductivity is. So is any mass or power factor that rests on one, or itself changes by over 10%, or whose best doping isn't settled."]}, "run_times": {"this_property": ["r²SCAN+SOC single point with band energies, 6 runs (26 atoms, 48 k-points): from 18 s (bands at 2 k-points) to 2.9 min (bands at 91 k-points) on 16 vCPUs, summing to 6.6 min.", "Gaussian-process model of a hybrid's correction to the bands, 3 runs: 2 s each on 4 vCPUs (AMD EPYC), summing to 6 s.", "HSE06+SOC single point with band energies, 3 runs (26 atoms, 18 k-points, light settings): from 2.8 min (bands at 9 k-points) to 4.2 min (bands at 12 k-points) on 32 vCPUs (AMD EPYC), summing to 10 min.", "BoltzTraP2, band interpolation and Boltzmann transport, 3 runs (26 atoms, 28 bands): from 21 s to 27 s (both of those: 171 irreducible k-points) on 4 vCPUs (AMD EPYC), summing to 70 s.", "BoltzTraP2, band interpolation and search for valleys (26 atoms, 28 bands, 86 irreducible k-points): 3 s on 4 vCPUs (AMD EPYC).", "Together these used 7.3 vCPU-hours."]}}